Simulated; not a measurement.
{"formula": "Na2CS3", "space_group": "C2/c", "property": "lattice thermal conductivity", "of": {"temperature_K": 300}, "method": {"name": "the phonons' Boltzmann equation by relaxation times, with three-phonon and isotope scattering, and wave-like tunnelling between branches, on forces from r²SCAN", "program": "The DFT code and phono3py 4.13, with our own scripts for the force constants", "known_error": "In our tests near 300 K, some in PBEsol, crystals that were too anharmonic for this method or had imaginary modes came out at 0.3 to 4 times the measured value."}, "notes": ["The crystal is taken as perfectly ordered, and any mixing of its elements on one kind of site, as in a solid solution, would usually lower the conductivity, and greatly if their masses differ widely.", "An element's sites are numbered in the order in which the structure lists them.", "Wavevectors q are in the reciprocal axes of the conventional cell.", "The remaining notes are on the crystal's structure and ground state.", "The gap in r²SCAN is typically 20 to 30% too narrow, by our tests."], "caution": "Some of these results are doubtful; see the notes after them.", "structure": {"cell": {"a": 10.006, "b": 6.329, "c": 8.511, "beta": 107.14}, "sites": [["Na", "8f", 0.1293, 0.2013, 0.108], ["C", "4e", 0, 0.5886, 0.25], ["S", "4e", 0, 0.8607, 0.25], ["S", "8f", 0.132, 0.4512, 0.3873]], "relaxed_in": "r²SCAN", "starting_structure": "a calculated one from the Materials Project"}, "values": {"conductivity_W_per_m_K": null}, "ground_state": {"method": "r²SCAN", "program": "dft", "energy_above_hull_meV_per_atom": 98, "magnetic_order": "none"}, "notes_on_the_results": {"notes": ["The conductivity isn't settled, since the fitted force constants give imaginary phonons, among them one of 7i cm⁻¹ at q = (3/5, 0, −2/7) (in the Brillouin zone of C2/c), with 56% of its kinetic energy on S (33% on S1 and 24% on S2) and 40% on Na, which may be the fit's error or a real instability.", "With the imaginary modes simply left out, phono3py gives 0.64 W/(m K) at 300 K, as a mean over directions, with principal values from 0.53 to 0.75. That is by relaxation times and tunnelling, and without four-phonon scattering. It may be far off, and counts as no value. In our test in DFT, five real crystals with modes of up to 110i cm⁻¹ came out at 0.3 to 1.9 times their measured conductivities.", "A separate calculation of its harmonic spectrum, by frozen waves, found no imaginary mode at its own wavevectors."]}, "run_times": {"this_property": ["Drawing of randomly displaced supercells: 1 s on 4 vCPUs (AMD EPYC).", "r²SCAN single point, 102 runs: from 5 s (48 atoms, 6 k-points) to 14 s (36 atoms, 3×3×3 k-mesh) on 16 vCPUs (AMD EPYC), summing to 15 min.", "r²SCAN single point, 20 runs (36 atoms): from 13 s (6 k-points) to 18 s (2×2×2 k-mesh) on 4 vCPUs (AMD EPYC), summing to 5.6 min.", "r²SCAN DFPT permittivity and Born charges with their ground state (12 atoms, 72 k-points, further k-points of its own for the field's response): 12 s on 16 vCPUs (AMD EPYC).", "phono3py, harmonic phonons, after a fit of force constants to given forces (12 atoms, 630 q-points): 2.5 min on 16 vCPUs (AMD EPYC).", "phono3py, phonon Boltzmann transport by relaxation times with three-phonon scattering, after a fit of force constants to given forces (12 atoms, 630 q-points): 3.7 min on 16 vCPUs (AMD EPYC).", "Together these used 6.0 vCPU-hours."]}}